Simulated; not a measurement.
{"formula": "Ca2Au4Ga3Sb", "space_group": "P-4m2", "property": "orbital make-up of the electronic states", "method": {"name": "r²SCAN, with Löwdin's projections of the states", "program": "our DFT code", "known_error": "In our tests on 61 crystals, our DFT code and VASP agreed within 0.05 eV on a centre and 1 point on a share nine times in ten, but another choice of orbitals often changes a share by 10 to 60% of itself, and typically moves a centre by 0.1 eV, or by 0.3 for an early metal's d and 0.7 for a metal's p."}, "notes": ["Our DFT code projects the states on free atoms' orbitals, made orthogonal by Löwdin's method, and our own script averages over energy, so counts and shares are approximate.", "A shell's centre is the mean energy of the middle 80% of its filled states, over all its element's atoms, and its marks are the means around their 10% and 90% points. Its count includes its share of the bonds, so a formally empty shell has one too.", "Energies are from the Fermi level, and states are counted down to −12 eV, or −17 for Ga 4s, Ga 4p, Sb 5s and Sb 5p. A shell may have gaps between its marks, so its centre is a mean and needn't be a level. Weight in a distant band can pull a mark far out, and the centre too.", "Densities of states are of both spins, and are converged to about 5%, except beside narrow peaks and in dips. Those at the Fermi level are averaged over about 0.1 eV, so beside a steep edge they take in its tail.", "The rest of the states lies in shells that aren't named, such as most elements' outer s, or in no orbital, as between the atoms. Most metals' empty p shells aren't projected on, so their neighbours' counts and shares take in part of that weight.", "The empty d shell of Ca is projected on for the shares, and not for the counts.", "The d shell of Ca is wide enough to take in part of the neighbours' states, so its weight at the Fermi level can be too high.", "These states are calculated without spin–orbit coupling, which would split Au 5d and Sb 5p."], "values": {"filled_shells": {"Au 5d": {"electrons_per_atom": 9.6, "centre_eV": -5.17, "lower_mark_eV": -6.4, "upper_mark_eV": -3.8}, "Ga 4s": {"electrons_per_atom": 1.5, "centre_eV": -6.46, "lower_mark_eV": -9.1, "upper_mark_eV": -1.5}, "Ga 4p": {"electrons_per_atom": 2.6, "centre_eV": -3.24, "lower_mark_eV": -7.1, "upper_mark_eV": -0.4}, "Sb 5s": {"electrons_per_atom": 1.7, "centre_eV": -9.65, "lower_mark_eV": -11.6, "upper_mark_eV": -2.9}, "Sb 5p": {"electrons_per_atom": 3.6, "centre_eV": -3.79, "lower_mark_eV": -7.3, "upper_mark_eV": -0.8}}, "states_at_the_fermi_level_per_eV_per_atom": 0.44, "mean_states_per_eV_per_atom_in_ranges_from_the_fermi_level": {"−1.5 to 0 eV": 0.37, "−0.3 to 0 eV": 0.42, "0 to 0.3 eV": 0.44, "0 to 1.5 eV": 0.35}, "shares_at_the_fermi_level_percent": {"Ga 4p": 38, "Ca 3d": 18, "Au 5d": 11, "Sb 5p": 9, "Ga 4s": 7, "Sb 5s": 2, "the rest": 14}, "states_at_the_fermi_level_per_eV_per_atom_of_its_element": {"Ca 3d": 0.4, "Au 5d": 0.12, "Ga 4s": 0.11, "Ga 4p": 0.55, "Sb 5s": 0.097, "Sb 5p": 0.41}}, "structure": {"cell": {"a": 4.43, "c": 10.937}, "sites": [["Ca", "2g", 0, 0.5, 0.2355], ["Au", "1a", 0, 0, 0], ["Au", "1b", 0.5, 0.5, 0], ["Au", "2g", 0, 0.5, 0.6521], ["Ga", "1c", 0.5, 0.5, 0.5], ["Ga", "2g", 0, 0.5, 0.8785], ["Sb", "1d", 0, 0, 0.5]], "relaxed_in": "r²SCAN", "starting_structure": "a calculated one from the Alexandria database"}, "ground_state": {"method": "r²SCAN", "program": "our DFT code", "energy_above_hull_meV_per_atom": 70, "magnetic_order": "none"}, "notes_on_the_results": {"notes": ["Within 1.5 eV of the Fermi level the density of states, per eV and atom and averaged over about 0.1 eV, is highest (0.44) at −0.05 eV. Within 1.5 eV of the Fermi level it is lowest (0.26) at the upper end of that range."]}, "run_times": {"this_property": ["Our DFT code, r²SCAN single point with density of states, 2 runs (10 atoms, 256 k-points, 1,350-point k-mesh for the density of states): 36 to 39 s each on 16 vCPUs (AMD EPYC).", "Of these, the runs added for the analysis of the shells (methods run: r²SCAN) used 9.6 vCPU-minutes.", "Of these, the runs added for the analysis of the Fermi level (methods run: r²SCAN) used 10 vCPU-minutes.", "A calculation may also rest on runs that weren't added for it."]}}